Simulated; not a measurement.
{"formula": "HfZr2Ni4Bi2Sb2", "space_group": "I-42m", "property": "Mössbauer parameters", "of": {"nucleus": "121Sb"}, "method": {"name": "r²SCAN", "program": "our DFT code", "known_error": "In our tests its isomer shifts missed 16 measured ones by 0.5 mm/s on average, and its quadrupole couplings missed 83 measured ones of various elements, three of them Sb's, by 10% in the median."}, "notes": ["The parameters are for atoms at rest. Velocities are for the γ ray of 37.13 keV. The coupling is eQVzz, for the ground level's tabulated quadrupole moment Q of −543 mb (Stone, IAEA, INDC(NDS)-0833, 2021).", "The isomer shift is against InSb, from the density at the nucleus by a straight line that is fitted to the measured shifts of 16 sites. In our tests that line put InSb itself at +0.47 mm/s, and not at zero. How well it ranks similar crystals hasn't been tested.", "Spin–orbit coupling is left out, which can move the gradients at and beside Hf, Bi and Sb. In our tests it moved some heavy elements' by next to nothing, and Bi's in Bi₂Se₃ by over half.", "The remaining notes are on the crystal's structure and ground state.", "Without spin–orbit coupling, the gap in r²SCAN of a compound of Pb, Bi or Po can be far wider than the real one, as it is in PbTe and Bi₂Te₃."], "values": {"sites": {"Sb": {"isomer_shift_mm_per_s": 2.26, "quadrupole_coupling_mm_per_s": 3.4, "Vzz_1e21_V_per_m2": -7.76, "asymmetry": 0.78, "Vzz_axis": "at right angles to c"}}}, "structure": {"cell": {"a": 6.109, "c": 12.193}, "sites": [["Hf", "2a", 0, 0, 0], ["Zr", "4d", 0, 0.5, 0.25], ["Ni", "8i", 0.2371, 0.2371, 0.1327], ["Bi", "4c", 0, 0.5, 0], ["Sb", "4e", 0, 0, 0.2616]], "relaxed_in": "r²SCAN", "starting_structure": "a calculated one from the Open Quantum Materials Database"}, "ground_state": {"method": "r²SCAN", "program": "our DFT code", "energy_above_hull_meV_per_atom": 0, "magnetic_order": "none"}, "repeats": [{"of": "a Mössbauer calculation", "report": ["Mössbauer parameters of ¹²¹Sb, by VASP in r²SCAN, for the crystal at rest and without moments. Every atom is held where it was in our DFT code's calculation of the quadrupole splitting.", "Sb: quadrupole coupling eQVzz +3.40 mm/s, from Vzz = −7.76 at right angles to c and η = 0.82.", "Vzz is in 10²¹ V/m², and the coupling is for Q = −543 mb.", "Spin–orbit coupling is left out, which can move the gradients at and beside Hf, Bi and Sb.", "By ABINIT in r²SCAN, with every atom held where it was in our DFT code's calculation, the isomer shift of ¹²¹Sb is +2.38 mm/s at Sb. ABINIT freezes the core electrons, so it has a straight-line calibration of its own, which misses 16 measured sites by 0.62 mm/s on average.", "ABINIT's shift is for our DFT code's structure, and comes from a line of its own, fitted to nearly the same measured crystals. The number of sites follows from the structure, which the repeat holds, so it isn't checked."]}], "notes_on_the_results": {"notes": ["By Löwdin's projections, Sb's valence shell holds 1.55 s and 3.77 p electrons, of which the p orbital along the axis of Vzz holds 1.30 electrons, and the two across it 1.23 each on average. These counts move charge from anions to cations, so they compare only between sites with like neighbours, and to about 0.03 electron. In our tests an imbalance of under 0.2 electron followed the gradient poorly. In a few test crystals an s electron was worth about −19 mm/s of shift, and a p electron +1."]}, "run_times": {"this_property": ["Our DFT code, r²SCAN single point with electric field gradients (11 atoms, 200 k-points): 30 s on 4 vCPUs (AMD EPYC).", "Our DFT code, r²SCAN single point (11 atoms, 200 k-points): 32 s on 4 vCPUs (AMD EPYC).", "Together these used 4.1 vCPU-minutes."]}}